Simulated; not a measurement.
{"formula": "KSn2(PO4)3", "space_group": "R-3", "property": "effective masses", "method": {"name": "r²SCAN without spin–orbit coupling or phonons, as the bare bands' conductivity masses, averaged over each edge's carriers at 300 K", "program": "The DFT code and BoltzTraP2 26.3.1", "known_error": "We have no test on bands as narrow as its holes', whose masses depend strongly on the functional, and whose real carriers often hop as small polarons, while in our tests the electrons' masses of 12 semiconductors were 8% off HSE06's."}, "notes": ["A carrier's mass is the harmonic mean over directions.", "The distance to the next band is the least at one k-point, among the states within 0.1 eV of the edge.", "Coordinates of k are in the reciprocal axes of the conventional cell.", "The remaining notes are on the crystal's structure and ground state.", "The gap in r²SCAN is typically 20 to 30% too narrow, by our tests."], "values": {"electron_mass_mₑ": 0.55, "electron_masses_by_direction_mₑ": {"in the ab plane": 0.57, "along c": 0.51}, "electron_density_of_states_mass_mₑ": 0.54, "effective_density_of_conduction_states_at_300_K_per_cm3": 9.9e+18, "conduction_bottom_at": "Γ", "distance_to_the_next_conduction_band_eV": 0.71, "hole_mass_mₑ": 20, "hole_masses_by_direction_mₑ": {"in the ab plane": 22, "along c": 16}, "hole_density_of_states_mass_mₑ": 20, "effective_density_of_valence_states_at_300_K_per_cm3": 2.2e+21, "valence_top_at": "zone-boundary point k = (0, 0.5, 1)", "distance_to_the_next_valence_band_eV": 0.0}, "structure": {"cell": {"a": 8.362, "c": 23.667}, "sites": [["K", "3a", 0, 0, 0], ["K", "3b", 0, 0, 0.5], ["Sn", "6c", 0, 0, 0.1478], ["Sn", "6c", 0, 0, 0.3462], ["P", "18f", 0.0002, 0.29, 0.2505], ["O", "18f", 0.0261, 0.2134, 0.1947], ["O", "18f", 0.032, 0.8298, 0.0926], ["O", "18f", 0.0762, 0.8582, 0.3995], ["O", "18f", 0.085, 0.8556, 0.7025]], "relaxed_in": "r²SCAN", "starting_structure": "a measured one from the Crystallography Open Database"}, "ground_state": {"method": "r²SCAN", "program": "dft", "energy_above_hull_meV_per_atom": 0, "magnetic_order": "none"}, "run_times": {"this_property": ["r²SCAN single point with band energies, 5 runs (36 atoms, 25 k-points): from 15 s (bands at 23 k-points) to 86 s (bands at 320 k-points) on 16 vCPUs (AMD EPYC), summing to 3.5 min.", "BoltzTraP2, band interpolation and Boltzmann transport (36 atoms, 13 bands, 195 irreducible k-points): 4 s on 4 vCPUs (Intel Xeon).", "Together these used 56 vCPU-minutes."]}}